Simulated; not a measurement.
{"formula": "NbI5", "space_group": "P-1", "property": "a calculation that gave no result", "of": "relaxed structure and ground state", "method": {"name": "OFR2", "program": "VASP 6.6.1", "in_general": "The crystal is relaxed with density functional theory in VASP, a plane-wave PAW code, using OFR2, a meta-GGA functional that takes the density's Laplacian in place of the orbitals' kinetic energy, with spin. DFT starts from a learned potential's guess (PET-MAD or PET-OMat) where that lies near the starting structure, and from the starting structure too where the guess goes far. A few collinear magnetic orders are tried wherever a moment survives, and the relaxation keeps the starting symmetry unless such an order lowers it. All this is at 0 K, for perfectly ordered crystals, without zero-point energy, spin–orbit coupling, a Hubbard U or long-range dispersion forces. VASP gives the energies, forces and stresses, and our own optimiser moves the atoms and the cell, with the stress corrected for the finite cutoff. In our tests 14 of 17 magnets with up to four atoms gave a result, for 4 to 38 core-hours each, and most larger ones hadn't after three hours on 16 CPUs. Its stress missed its energy's slope by enough to move the volumes of elemental H, Mn and Fe by 4 to 5%, and its forces on Zr were noisy by up to 0.08 eV/Å. Two elements that it doesn't take here converged in it to energies that seem too low by over 0.1 eV per atom, and a compound could do the same."}, "notes": ["Its times may leave out other runs that it had begun."], "structure": {"relaxed_in": null, "starting_structure": "a measured one from the Crystallography Open Database", "before_relaxation": {"space_group": "P-1", "cell": {"a": 6.977, "b": 7.591, "c": 10.322, "alpha": 109.07, "beta": 90.93, "gamma": 116.17}, "sites": [["Nb", "2i", 0.1066, 0.2243, 0.2242], ["I", "2i", 0.0781, 0.8134, 0.5585], ["I", "2i", 0.1271, 0.6116, 0.8508], ["I", "2i", 0.2483, 0.1893, 0.9545], ["I", "2i", 0.3154, 0.0051, 0.2512], ["I", "2i", 0.4618, 0.5921, 0.3364]]}}, "notes_on_the_results": {"notes": ["The electrons did not reach self-consistency."]}, "run_times": {"this_calculation": ["VASP, OFR2 single point (12 atoms, 12 k-points, spin-polarised, light settings): 15 min on 4 vCPUs (AMD EPYC).", "The learned potential PET-OMat, finite-difference Hessian to precondition DFT's relaxation (12 atoms): 12 s on 4 vCPUs (AMD EPYC).", "VASP, OFR2 relaxation, with its SCF unconverged, 2 runs (12 atoms, 24 k-points): 23 to 25 min each on 16 vCPUs (AMD EPYC).", "VASP, check of an input that wasn't run, unfinished: 1 s on 16 vCPUs (AMD EPYC).", "Together these used 14 vCPU-hours."]}}